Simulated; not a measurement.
{"formula": "Ba3Fe2InO9", "space_group": "P-3m1", "property": "relaxed structure and formation energy", "method": {"name": "r²SCAN+U (U = 2.5 eV on Fe)", "program": "dft", "known_error": "On oxides and halides with a U in our tests, it missed measured formation enthalpies by 0.03 eV per atom and volumes by 1% on average. Its competing phases and elements may have used any of our builds. Put on one zero, their energies agreed within 0.13 meV per atom in nine of ten, but about one magnetic run in fifty ended in another state."}, "notes": ["A learned potential took the relaxation's first steps, and DFT finished it. No distortion of lower symmetry was looked for, except any that an order of spins or orbitals brings, so the crystal may be unstable against one.", "The hull is built from a list of measured and predicted phases of these elements, in the same method. Most of those were relaxed by a learned potential and then loosely by DFT, which in a few left the potential's cell as it was.", "The energies of the metals with a U, and of O₂, F₂ and Cl₂, each have a shift that is fitted to measured formation enthalpies.", "The states at the Fermi level are averaged over about 0.1 eV.", "A label such as Ba1 counts that element's sites, in the structure's order.", "The formation energy is relative to bcc Ba, Fe's fitted energy, tetragonal In and O₂'s fitted energy.", "Our list of phases has no other structure of this formula, so none was compared.", "r²SCAN+U can choose the wrong magnetic order, or give one to a crystal that really has none."], "caution": "Some of these results are doubtful; see the notes after them.", "structure": {"cell": {"a": 5.694, "c": 6.992}, "sites": [["Ba", "1a", 0, 0, 0], ["Ba", "2d", "1/3", "2/3", 0.3273], ["Fe", "2d", "1/3", "2/3", 0.8352], ["In", "1b", 0, 0, 0.5], ["O", "3e", 0.5, 0, 0], ["O", "6i", 0.1753, 0.8247, 0.6803]], "relaxed_in": "r²SCAN+U (U = 2.5 eV on Fe)", "before_relaxation": {"source": "a calculated one from the Alexandria database", "space_group": "P-3m1", "cell": {"a": 5.805, "c": 7.119}, "sites": [["Ba", "1a", 0, 0, 0], ["Ba", "2d", "1/3", "2/3", 0.3293], ["Fe", "2d", "1/3", "2/3", 0.8363], ["In", "1b", 0, 0, 0.5], ["O", "3e", 0.5, 0, 0], ["O", "6i", 0.174, 0.826, 0.6788]]}}, "values": {"formation_energy_eV_per_atom": -2.168, "energy_above_hull_meV_per_atom": 49, "band_gap_eV": 0.0, "states_at_fermi_level_per_eV_per_atom": 0.18, "unenhanced_sommerfeld_coefficient_mJ_per_K2_per_mol_of_atoms": 0.43, "density_g_per_cm3": 6.62, "volume_Å3_per_atom": 13.09, "magnetic_order": "ferromagnetic", "kind_of_order_is_decided_in_this_method": true, "net_moment_μB_per_formula_unit": 7.01, "dimensions_of_bonding": 3, "is_polar": false, "nearest_neighbours_Å": {"Fe–O": 1.9, "In–O": 2.14, "Ba–O": 2.82}, "neighbours": {"Ba1": "12 O (6 at 2.83 and 6 at 2.85 Å) [BaO₁₂ cuboctahedron]", "Ba2": "12 O (3 at 2.82, 6 at 2.85 and 3 at 2.92 Å) [BaO₁₂ cuboctahedron]", "Fe": "6 O (3 at 1.90 and 3 at 2.01 Å) [FeO₆ octahedron]", "In": "6 O at 2.14 Å [InO₆ octahedron]", "O1": "2 Fe at 2.01 Å (180° apart) and 4 Ba (2 at 2.82 and 2 at 2.85 Å)", "O2": "1 Fe at 1.90 Å, 1 In at 2.14 Å (Fe–O–In 179°) and 4 Ba (1 at 2.83, 2 at 2.85 and 1 at 2.92 Å)"}, "shortest_distances_of_other_pairs_Å": {"Ba–Fe": 3.44, "Ba–In": 3.5}, "lowest_mixture_of_other_formulas": [{"formula": "BaFeO3", "space_group": "R3m", "share_of_atoms": 0.556, "formation_energy_eV_per_atom": -2.208}, {"formula": "Ba2FeInO5", "space_group": "Ima2", "share_of_atoms": 0.2, "formation_energy_eV_per_atom": -2.417, "structure_is_by_analogy": true}, {"formula": "BaO2", "space_group": "I4/mmm", "share_of_atoms": 0.133, "formation_energy_eV_per_atom": -2.186, "structure_is_from": "the Materials Project"}, {"formula": "In2O3", "space_group": "Ia-3", "share_of_atoms": 0.111, "formation_energy_eV_per_atom": -1.94, "structure_is_from": "the Materials Project"}], "energy_above_that_mixture_meV_per_atom": 49}, "notes_on_the_results": {"notes": ["Through its 12 O, Ba1 shares faces with 6 Ba, 6 Fe and 2 In, and corners with 12 Ba. Through its 12 O, Ba2 shares faces with 6 Ba, 5 Fe and 3 In, and corners with 12 Ba. Through its 6 O, Fe shares faces with 8 Ba, and corners with 3 Fe (Fe–O–Fe 180°) and 3 In. Through its 6 O, In shares faces with 8 Ba, and corners with 6 Fe.", "The Fe ions lie on a symmetry axis and, by a rough count from the net moment, may have their d level partly filled, and no run started from a Jahn–Teller distortion that alternates from ion to ion. So r²SCAN+U could have missed a gap that needs such a distortion, or an order of the orbitals or charges.", "Occupations of the d shells' natural orbitals, out of 1 for each spin, with U = 2.5 eV on Fe: Fe, majority 1.00 × 3, 0.85 × 2 and minority 0.31 × 2, 0.17 × 3.", "The electrons with a U may settle in several states, and this is the lowest that a search found in this cell.", "It has no gap, as the valence and conduction bands overlap, by at least 0.58 eV.", "The crystal comes out as a metal with its U, which suits insulators: a U favours moments, and an order of charges or orbitals that would open a gap can be missed."]}, "run_times": {"relaxation_and_ground_state": ["The learned potential PET-OMat, first guess at the structure, which DFT may not use (15 atoms): 9 s on 4 vCPUs (AMD EPYC).", "r²SCAN+U single point, 18 runs (15 atoms): from 8 s (36 k-points, spin-polarised, light settings) to 40 s (4×4×4 k-mesh, spin-polarised) on 4 vCPUs (AMD EPYC), summing to 6.8 min.", "r²SCAN+U single point, 11 runs (spin-polarised): from 11 s (30 atoms, 75 k-points, light settings) to 45 s (60 atoms, 96 k-points, light settings) on 16 vCPUs (AMD EPYC), summing to 3.6 min.", "r²SCAN+U search for the lowest filling of the orbitals, 2 runs (15 atoms, 18 k-points, spin-polarised, light settings): 14 to 81 s each on 4 vCPUs (AMD EPYC).", "r²SCAN+U relaxation, 2 runs (spin-polarised): 21 s (15 atoms, 243 k-points, 6 steps) and 26 s (30 atoms, 144 k-points, 5 steps) on 16 vCPUs (AMD EPYC).", "r²SCAN+U relaxation (30 atoms, 144 k-points, spin-polarised, 6 steps): 3.7 min on 32 vCPUs (AMD EPYC).", "r²SCAN+U single point, 2 runs (30 atoms, 243 k-points, spin-polarised): 90 to 95 s each on 16 vCPUs (AMD EPYC).", "r²SCAN+U single point with band energies, 5 runs (15 atoms, 486 k-points, spin-polarised): from 18 s (bands at 15 k-points) to 51 s (bands at 394 k-points) on 16 vCPUs (AMD EPYC), summing to 2.4 min.", "Together these used 5.2 vCPU-hours."]}}